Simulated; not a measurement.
{"formula": "TlScSeS", "space_group": "R3m", "property": "orbital make-up of the electronic states", "method": {"name": "r²SCAN+rVV10, with Löwdin's projections of the states", "program": "our DFT code", "known_error": "In our tests on 61 crystals, our DFT code and VASP agreed within 0.05 eV on a centre and 1 point on a share nine times in ten, but another choice of orbitals often changes a share by 10 to 60% of itself, and typically moves a centre by 0.1 eV, or by 0.3 for an early metal's d and 0.7 for a metal's p."}, "notes": ["Our DFT code projects the states on free atoms' orbitals, made orthogonal by Löwdin's method, and our own script averages over energy, so counts and shares are approximate.", "A shell's centre is the mean energy of the middle 80% of its filled states, over all its element's atoms, and its marks are the means around their 10% and 90% points. Its count includes its share of the bonds, so a formally empty shell has one too.", "Energies are from the valence-band top, and states are counted down to −17 eV. A shell may have gaps between its marks, so its centre is a mean and needn't be a level. Weight in a distant band can pull a mark far out, and the centre too.", "The shares of the highest filled and the lowest empty state are means over any states that are degenerate with them. Those within 0.3 eV can differ, since a flatter band nearby can outweigh that state.", "The rest of the states lies in shells that aren't named, such as most elements' outer s, or in no orbital, as between the atoms. Most metals' empty p shells aren't projected on, so their neighbours' counts and shares take in part of that weight.", "The d shell of Sc is wide enough to take in part of the neighbours' states, so its weight in the filled states can be too high.", "These states are calculated without spin–orbit coupling, which would split Se 4p and Tl 6p.", "The remaining notes are on the crystal's structure and ground state.", "Without spin–orbit coupling, a narrow gap in r²SCAN+rVV10 of a compound of Sb, Te, Hg or Tl can be too wide as well as too narrow."], "values": {"filled_shells": {"Tl 6s": {"electrons_per_atom": 1.8, "centre_eV": -5.14, "lower_mark_eV": -6.9, "upper_mark_eV": -1.7}, "Tl 6p": {"electrons_per_atom": 1.0, "centre_eV": null, "lower_mark_eV": null, "upper_mark_eV": -2.2}, "Sc 3d": {"electrons_per_atom": 1.6, "centre_eV": null, "lower_mark_eV": null, "upper_mark_eV": -1.7}, "Se 4p": {"electrons_per_atom": 4.7, "centre_eV": -2.69, "lower_mark_eV": -4.8, "upper_mark_eV": -1.4}, "S 3p": {"electrons_per_atom": 4.8, "centre_eV": -2.95, "lower_mark_eV": -4.5, "upper_mark_eV": -1.6}}, "shares_within_0.3_eV_of_the_valence_band_top_percent": {"Se 4p": 40, "S 3p": 38, "Tl 6s": 17, "Sc 3d": 2, "Tl 6p": 1, "the rest": 2}, "shares_within_0.3_eV_of_the_conduction_band_bottom_percent": {"Sc 3d": 51, "Tl 6p": 36, "Se 4p": 4, "Tl 6s": 1, "S 3p": 1, "the rest": 7}, "shares_of_the_highest_filled_state_percent": {"Se 4p": 41, "S 3p": 39, "Tl 6s": 18, "the rest": 1}, "shares_of_the_lowest_empty_state_percent": {"Sc 3d": 57, "Tl 6p": 33, "Se 4p": 3, "the rest": 7}}, "structure": {"cell": {"a": 3.833, "c": 22.948}, "sites": [["Tl", "3a", 0, 0, 0], ["Sc", "3a", 0, 0, 0.1646], ["Se", "3a", 0, 0, 0.5665], ["S", "3a", 0, 0, 0.7721]], "relaxed_in": "r²SCAN+rVV10", "starting_structure": "a calculated one from the Alexandria database"}, "ground_state": {"method": "r²SCAN+rVV10", "program": "our DFT code", "energy_above_hull_meV_per_atom": 20, "magnetic_order": "none"}, "notes_on_the_results": {"notes": ["Part of Tl 6p lies far down, among the s bands, which pull its lower mark down to −13.0 eV, and can pull its centre too, which comes out at −5.53 eV, so neither is given as a value.", "Part of Sc 3d lies far down, among the s bands, which pull its lower mark down to −9.5 eV, and can pull its centre too, which comes out at −3.16 eV, so neither is given as a value."]}, "run_times": {"this_property": ["Our DFT code, r²SCAN+rVV10 single point with density of states (4 atoms, 9×9×9 k-mesh, 17×17×17 k-mesh for the density of states): 28 s on 16 vCPUs (Intel Xeon)."]}}